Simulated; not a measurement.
{"formula": "CaLa2Se4", "space_group": "I-42d", "property": "surface energy and band edges", "of": {"face": "(1 0 1)", "terminations": ["half a plane of Se, with La at 0.67 Å, Se at 1.33 Å and Ca at 1.46 Å beneath it as cut", "half a plane of Se, with Ca at 0.13 Å beneath it as cut"]}, "method": {"name": "r²SCAN+rVV10 on a slab", "program": "dft"}, "notes": ["The cut leaves half of one plane on each side, and a face that ends in a whole plane can have very different values.", "The cut breaks 10.5 Ca–Se (2.99 to 3.25 Å) and 10.5 La–Se (3.01 to 3.26 Å) bonds per nm², for the two new faces together.", "The slab's two sides differ, so its energy and stress are their means, and any pair of numbers is in the order of the terminations.", "The slab is bare and stoichiometric. A learned potential (PET-OMat) chose its cut.", "The remaining notes are on the crystal's structure and ground state.", "The gap in r²SCAN+rVV10 is typically 20 to 30% too narrow, by our tests."], "caution": "Some of these results are doubtful; see the notes after them.", "structure": {"cell": {"a": 8.986, "c": 9.066}, "sites": [["Ca", "4a", 0, 0, 0], ["La", "8d", 0.3713, 0.25, 0.125], ["Se", "16e", 0.073, 0.18, 0.3025]], "relaxed_in": "r²SCAN+rVV10", "starting_structure": "a calculated one, made by putting other elements into a structure from the Materials Project or the Crystallography Open Database and relaxing it with the learned potential PET-OMat", "slab": {"atoms": 84, "thickness_A": 19.1, "surface_cell": {"a": 7.81, "b": 14.91, "gamma": 80.2}}}, "values": {"mean_surface_energy_J_per_m2": null, "ionisation_energy_eV": null, "electron_affinity_eV": null}, "ground_state": {"method": "r²SCAN+rVV10", "program": "dft", "energy_above_hull_meV_per_atom": 6, "magnetic_order": "none"}, "notes_on_the_results": {"notes": ["As cut, the slab has an electric field inside, from a polar cut or from charge that passes between its sides, and it wasn't relaxed. Another termination of this face needn't have one. Such a field tilts a slab's levels, and makes its energy depend on its thickness. So its figures are unreliable, and none is given as a value."], "on_the_method": {"known_error": "None applies, since it gives no value."}}, "run_times": {"this_property": ["The learned potential PET-OMat, first guess at the structure, which DFT may not use (14 atoms): 9 s on 4 vCPUs (Intel Xeon).", "The learned potential PET-OMat, screening and relaxations of candidate slabs, 4 runs (at most 128 atoms): from 47 s (1 face) to 3.8 min (12 faces) on 16 vCPUs (Intel Xeon), summing to 6.7 min.", "r²SCAN+rVV10 single point, 33 runs: from 12 s (42 atoms, 4 k-points, cell with vacuum) to 10 min (84 atoms, 28 k-points, cell with vacuum) on 16 vCPUs, summing to 55 min.", "r²SCAN+rVV10 single point, 4 runs (14 atoms): from 22 s (54 k-points) to 48 s (42 k-points) on 4 vCPUs (Intel Xeon), summing to 2.1 min.", "r²SCAN+rVV10 single point (140 atoms, 28 k-points, cell with vacuum): 19 min on 32 vCPUs (Intel Xeon).", "r²SCAN+rVV10 relaxation in a fixed cell, 10 runs (cell with vacuum): from 27 s (42 atoms, 4 k-points, 5 steps) to 2.2 min (140 atoms, 2 k-points, 6 steps) on 16 vCPUs, summing to 10 min.", "r²SCAN+rVV10 single point with band energies, 5 runs (cell with vacuum): from 2.2 min (70 atoms, 9 k-points, bands at 14 k-points) to 13 min (140 atoms, 6 k-points, bands at 17 k-points) on 16 vCPUs (AMD EPYC), summing to 25 min.", "r²SCAN+rVV10 single point with band energies (14 atoms, 3×3×3 k-mesh, bands at 1 k-point): 18 s on 4 vCPUs (Intel Xeon).", "HSE06 single point with band energies (14 atoms, 3×3×3 k-mesh, bands at 1 k-point): 22 s on 16 vCPUs (Intel Xeon).", "HSE06 single point, 5 runs (cell with vacuum): from 86 s (42 atoms, 4 k-points) to 5.0 min (84 atoms, 2 k-points) on 16 vCPUs (AMD EPYC), summing to 12 min.", "Together these used 39 vCPU-hours.", "These runs were for 9 cuts of its faces together."]}}